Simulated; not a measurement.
{"formula": "Na2TbHoS4", "space_group": "P2/m", "property": "effective masses", "method": {"name": "r²SCAN without spin–orbit coupling or phonons, as the bare bands' conductivity masses, averaged over each edge's carriers at 300 K", "program": "Our DFT code and BoltzTraP2 26.3.1", "known_error": "We have no test with 4f electrons in the core, and in our tests against HSE06 with spin–orbit coupling, r²SCAN's mean masses were 8% off for the electrons of 12 semiconductors and 13% off for the holes of nine, which were mostly too light."}, "notes": ["A carrier's mass is the harmonic mean over directions.", "The distance to the next band is the least at one k-point, among the states within 0.1 eV of the edge.", "Real 4f levels, which are left out, can lie within the gap, and then take the place of a band edge.", "Coordinates of k are in the reciprocal axes of the conventional cell.", "The remaining notes are on the crystal's structure and ground state.", "Tb and Ho are calculated as trivalent, with their 4f electrons held in the core, so those moments and levels are left out. Their PAW files are pslibrary's, regenerated with an added f projector that was set by agreement with VASP.", "The gap in r²SCAN is usually too narrow, but the 4f levels that are left out, above all Pr's and Tb's, can really lie inside a wide gap, and make the real one narrower still."], "values": {"electron_mass_mₑ": 0.57, "electron_masses_by_direction_mₑ": {"at 4° from a": 0.5, "along b": 0.51, "at 4° from the normal to the ab plane": 0.74}, "electron_density_of_states_mass_mₑ": 1.2, "effective_density_of_conduction_states_at_300_K_per_cm3": 3.2e+19, "conduction_bottom_at": "zone-boundary point k = (0.5, 0.5, −0.5)", "distance_to_the_next_conduction_band_eV": 0.01, "hole_mass_mₑ": 1.0, "hole_masses_by_direction_mₑ": {"along a": 0.78, "along b": 0.8, "normal to the ab plane": 2.6}, "hole_density_of_states_mass_mₑ": 2.0, "effective_density_of_valence_states_at_300_K_per_cm3": 7.2e+19, "valence_top_at": "Γ", "distance_to_the_next_valence_band_eV": 0.0}, "structure": {"cell": {"a": 6.876, "b": 3.97, "c": 7.003, "beta": 109.1}, "sites": [["Na", "1a", 0, 0, 0], ["Na", "1e", 0.5, 0.5, 0], ["Tb", "1f", 0, 0.5, 0.5], ["Ho", "1g", 0.5, 0, 0.5], ["S", "2m", 0.2451, 0, 0.7287], ["S", "2n", 0.2596, 0.5, 0.2723]], "relaxed_in": "r²SCAN", "starting_structure": "a calculated one from the Alexandria database"}, "ground_state": {"method": "r²SCAN", "program": "our DFT code", "energy_above_hull_meV_per_atom": 0, "magnetic_order_without_4f_moments": "none"}, "notes_on_the_results": {"notes": ["The conduction band comes within 0.02 eV of its bottom at Γ too.", "Two bands meet at the valence top, to within 5 meV."]}, "run_times": {"this_property": ["Our DFT code, r²SCAN single point with band energies (8 atoms, 54 k-points, bands at 91 k-points): 14 s on 4 vCPUs (Intel Xeon).", "Our DFT code, r²SCAN single point with band energies, 4 runs (8 atoms, 54 k-points): from 8 s (bands at 282 k-points) to 17 s (bands at 320 k-points) on 16 vCPUs (Intel Xeon), summing to 46 s.", "BoltzTraP2, band interpolation and Boltzmann transport (8 atoms, 5 bands, 597 irreducible k-points): 13 s on 4 vCPUs (Intel Xeon).", "Together these used 14 vCPU-minutes."]}}